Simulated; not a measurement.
{"formula": "CrTi3Se8", "space_group": "R-3m", "property": "relaxed structure and formation energy", "method": {"name": "r²SCAN+rVV10", "program": "dft", "known_error": "On layered crystals in our tests, it missed measured formation enthalpies by 0.08 eV per atom and volumes by 1.9% on average. Its competing phases and elements may have used any of our builds. Put on one zero, their energies agreed within 0.13 meV per atom in nine of ten, but about one magnetic run in fifty ended in another state."}, "notes": ["A learned potential took the relaxation's first steps, and DFT finished it. No distortion of lower symmetry was looked for, except any that an order of spins or orbitals brings, so the crystal may be unstable against one.", "The hull is built from a list of measured and predicted phases of these elements, in the same method. Most of those were relaxed by a learned potential and then loosely by DFT, which in a few left the potential's cell as it was.", "In our tests the cohesive energies of 22 transition metals missed by 0.4 eV per atom on average, and a compound carries its elements' errors in proportion.", "The states at the Fermi level are averaged over about 0.1 eV.", "A label such as Se1 counts that element's sites, in the structure's order.", "The formation energy is relative to antiferromagnetic bcc Cr, ω-Ti (lower in r²SCAN+rVV10 than its usual form) and trigonal Se.", "Without a U, r²SCAN+rVV10 can turn an insulating sulfide or selenide with moments into a metal, as r²SCAN did GaV₄S₈ in our tests, though most such metals had no gap in HSE06 either.", "r²SCAN+rVV10 can give a metal moments that are too large, or that the real one lacks, and can choose the wrong order."], "values": {"formation_energy_eV_per_atom": -1.132, "energy_above_hull_meV_per_atom": 20, "cohesive_energy_eV_per_atom": 4.47, "band_gap_eV": 0.0, "states_at_fermi_level_per_eV_per_atom": 0.32, "unenhanced_sommerfeld_coefficient_mJ_per_K2_per_mol_of_atoms": 0.74, "density_g_per_cm3": 5.16, "volume_Å3_per_atom": 22.21, "magnetic_order": "antiferromagnetic", "kind_of_order_is_decided_in_this_method": true, "net_moment_μB_per_formula_unit": 0.0, "dimensions_of_bonding": 2, "is_polar": false, "nearest_neighbours_Å": {"Cr–Se": 2.52, "Ti–Se": 2.54}, "neighbours": {"Cr": "6 Se at 2.52 Å [CrSe₆ octahedron]", "Ti": "6 Se (4 at 2.54 and 2 at 2.55 Å) [TiSe₆ octahedron]", "Se1": "3 Ti at 2.55 Å", "Se2": "1 Cr at 2.52 Å and 2 Ti at 2.54 Å"}, "shortest_distances_of_other_pairs_Å": {"Cr–Ti": 3.5, "Ti–Ti": 3.5}, "lowest_mixture_of_other_formulas": [{"formula": "TiSe2", "space_group": "P-3m1", "share_of_atoms": 0.75, "formation_energy_eV_per_atom": -1.304, "structure_is_from": "the Materials Project"}, {"formula": "Cr2Se3", "space_group": "R-3", "share_of_atoms": 0.208, "formation_energy_eV_per_atom": -0.834, "structure_is_from": "the Materials Project"}, {"formula": "Se", "share_of_atoms": 0.042}], "energy_above_that_mixture_meV_per_atom": 20}, "structure": {"cell": {"a": 7.008, "c": 18.793}, "sites": [["Cr", "3a", 0, 0, 0], ["Ti", "9e", 0.5, 0, 0], ["Se", "6c", 0, 0, 0.2512], ["Se", "18h", 0.1653, 0.8347, 0.0812]], "relaxed_in": "r²SCAN+rVV10", "before_relaxation": {"source": "a calculated one from the Alexandria database", "space_group": "C2/m", "cell": {"a": 12.118, "b": 6.985, "c": 8.075, "beta": 120.61}, "sites": [["Cr", "2a", 0, 0, 0], ["Ti", "2b", 0, 0.5, 0], ["Ti", "4e", 0.25, 0.25, 0], ["Se", "4i", 0.2402, 0, 0.2233], ["Se", "4i", 0.2563, 0, 0.7729], ["Se", "8j", 0.0065, 0.2468, 0.7767]]}}, "notes_on_the_results": {"notes": ["The crystal's relaxation began in space group C2/m with 12 atoms in the primitive cell, and ended within 0.03 Å of the higher symmetry of space group R-3m.", "Through its 6 Se, Cr shares edges with 6 Ti. Through its 6 Se, Ti shares edges with 2 Cr and 4 Ti.", "The strongest bonds, judged by their lengths, form layers, and the shortest contact between those is Se–Se at 3.77 Å.", "Another structure of this formula, one from Alexandria in space group C2/m, lies 1 meV per atom above the crystal, which counts as a tie, and has nearly the same volume."]}, "run_times": {"relaxation_and_ground_state": ["The learned potential PET-OMat, first guess at the structure, which DFT may not use (12 atoms): 11 s on 4 vCPUs (AMD EPYC).", "r²SCAN+rVV10 single point, 14 runs: from 16 s (12 atoms, 36 k-points, spin-polarised) to 2.2 min (24 atoms, 98 k-points, spin-polarised, light settings) on 4 vCPUs, summing to 13 min.", "r²SCAN+rVV10 single point, 4 runs (spin-polarised, light settings): from 11 s (12 atoms, 180 k-points) to 40 s (24 atoms, 96 k-points) on 16 vCPUs (AMD EPYC), summing to 1.8 min.", "r²SCAN+rVV10 single point, 3 runs (spin-polarised, light settings): from 4 s (24 atoms, 90 k-points) to 5 s (48 atoms, 64 k-points) on one H100 GPU, summing to 14 s.", "r²SCAN+rVV10 relaxation, 6 runs (spin-polarised): from 32 s (12 atoms, 144 k-points, 10 steps) to 4.6 min (48 atoms, 96 k-points, 4 steps) on 16 vCPUs, summing to 14 min.", "r²SCAN+rVV10 relaxation (12 atoms, 144 k-points, spin-polarised, 2 steps): 2.1 min on 4 vCPUs (Intel Xeon Platinum 8259CL).", "r²SCAN+rVV10 relaxation (12 atoms, 336 k-points, spin-polarised, 5 steps): 5 s on one H100 GPU.", "r²SCAN+rVV10 single point with band energies (24 atoms, 192 k-points, bands at 249 k-points, spin-polarised): 9 s on one H100 GPU.", "Together these used 5.3 vCPU-hours and 28 s of an H100."]}}